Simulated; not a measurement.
{"formula": "Ba3Al2(HPO3)6", "space_group": "R-3", "property": "Bader charges", "method": {"name": "r²SCAN, with Bader's analysis of the density", "program": "our DFT code", "known_error": "In our tests on over 100 crystals, our DFT code's and VASP's mean charges of an element differed by 0.01 e in the median, and by about 0.3 e at most, in perchlorates, where our DFT code's match a calculation with all the electrons."}, "notes": ["Sites are numbered by element in the order of the structure's list, and are given only where an element's atoms differ by 0.05 e or more.", "A Bader charge is not an oxidation state: in a salt it's usually smaller, and in an alloy it also counts how the atoms share the space.", "Our own script averages the atoms' charges, and gives any maximum of the density on a bond between two like atoms of a non-metal or metalloid to those atoms.", "The remaining notes are on the crystal's structure and ground state.", "The gap in r²SCAN is typically 20 to 30% too narrow, by our tests."], "structure": {"cell": {"a": 15.614, "c": 12.468}, "sites": [["Ba", "18f", 0.0088, 0.2604, 0.9173], ["Al", "3a", 0, 0, 0], ["Al", "9e", 0.5, 0, 0], ["H", "18f", 0.0259, 0.8832, 0.5606], ["H", "18f", 0.0347, 0.9296, 0.7521], ["P", "18f", 0.0203, 0.1511, 0.1799], ["P", "18f", 0.05, 0.808, 0.5519], ["O", "18f", 0.0276, 0.5263, 0.2854], ["O", "18f", 0.0406, 0.2877, 0.4053], ["O", "18f", 0.0468, 0.8112, 0.8584], ["O", "18f", 0.058, 0.1152, 0.0853], ["O", "18f", 0.0614, 0.7942, 0.4322], ["O", "18f", 0.1109, 0.5568, 0.91]], "relaxed_in": "r²SCAN", "starting_structure": "a measured one from the Crystallography Open Database"}, "values": {"mean_charges_e": {"Ba": 1.7, "Al": 2.63, "H": -0.6, "P": 3.68, "O": -1.6}, "charges_of_unlike_sites_e": {"O1": -1.56, "O2": -1.62, "O3": -1.57, "O4": -1.62, "O5": -1.61, "O6": -1.62}, "mean_basin_volumes_Å3": {"Ba": 23.8, "Al": 3.2, "H": 10.0, "P": 3.5, "O": 15.2}}, "ground_state": {"method": "r²SCAN", "program": "our DFT code", "energy_above_hull_meV_per_atom": 0, "magnetic_order": "none"}, "run_times": {"this_property": ["Our DFT code, r²SCAN single point with Bader charges (70 atoms, 54 k-points): 27 s on 16 vCPUs (AMD EPYC)."]}}